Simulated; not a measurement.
{"formula": "CuNi2Co3S8", "space_group": "R3m", "property": "Bader charges", "method": {"name": "r²SCAN, with Bader's analysis of the density", "program": "our DFT code", "known_error": "In our tests on over 100 crystals, our DFT code's and VASP's mean charges of an element differed by 0.01 e in the median, and by about 0.3 e at most, in perchlorates, where our DFT code's match a calculation with all the electrons."}, "notes": ["Sites are numbered by element in the order of the structure's list, and are given only where an element's atoms differ by 0.05 e or more.", "A Bader charge is not an oxidation state: in a salt it's usually smaller, and in an alloy it also counts how the atoms share the space.", "Our own script averages the atoms' charges, and gives any maximum of the density on a bond between two like atoms of a non-metal or metalloid to those atoms.", "Electrons between the atoms, as in an electride, count as an atom's unless the density has a maximum there.", "The remaining notes are on the crystal's structure and ground state.", "Without a U, r²SCAN can turn an insulating sulfide or selenide with moments into a metal, as r²SCAN did GaV₄S₈ in our tests, though most such metals had no gap in HSE06 either."], "caution": "The crystal's structure or ground state is in some doubt; see the notes after the results.", "values": {"mean_charges_e": {"Cu": 0.6, "Ni": 0.64, "Co": 0.78, "S": -0.53}, "charges_of_unlike_sites_e": {"Ni1": 0.57, "Ni2": 0.72}, "mean_basin_volumes_Å3": {"Cu": 12.8, "Ni": 10.9, "Co": 9.0, "S": 18.1}}, "structure": {"cell": {"a": 6.622, "c": 16.33}, "sites": [["Cu", "3a", 0, 0, 0], ["Ni", "3a", 0, 0, 0.2512], ["Ni", "3a", 0, 0, 0.6256], ["Co", "9b", 0.1669, 0.8331, 0.4591], ["S", "3a", 0, 0, 0.3856], ["S", "3a", 0, 0, 0.8638], ["S", "9b", 0.1515, 0.8485, 0.7143], ["S", "9b", 0.178, 0.822, 0.205]], "relaxed_in": "r²SCAN", "starting_structure": "a calculated one from the Alexandria database"}, "ground_state": {"method": "r²SCAN", "program": "our DFT code", "energy_above_hull_meV_per_atom": 4, "magnetic_order": "antiferromagnetic", "kind_of_order_is_decided_in_this_method": false}, "notes_on_the_results": {"notes": ["The remaining notes are on the crystal's structure and ground state.", "The magnetic order is undecided, since the lowest states are too close to rank with confidence. DFT often gives a metal weak moments that the real one lacks, so this one's may not be real."]}, "run_times": {"this_property": ["Our DFT code, r²SCAN single point with Bader charges (28 atoms, 256 k-points, spin-polarised): 2.0 min on 16 vCPUs (AMD EPYC)."]}}